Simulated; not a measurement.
{"formula": "Fe6Ni5Pd", "space_group": "Cmmm", "property": "magnetic moments under pressure", "method": {"name": "r²SCAN, from cells of slightly less and more volume with the shape and atoms relaxed, at 0 K", "program": "dft", "known_error": "In our tests of r²SCAN on three strongly magnetic metals, the net moment's fall with pressure was within 12% of the measured one in two of them, but three times too small in YFe₂, and in 29 crystals whose d ln m/d ln V was 1 or more, another meta-GGA found no magnetic order in half, and typically differed by a factor of two in the rest."}, "notes": ["The remaining notes are on the crystal's structure and ground state.", "r²SCAN puts the magnetic metals Cr, Fe and Co too low in energy beside many of their compounds, so one that has been made can seem unstable, most of all where that element is among its competing phases.", "r²SCAN can give a metal moments that are too large, or that the real one lacks, and can choose the wrong order."], "structure": {"cell": {"a": 3.584, "b": 10.786, "c": 7.192}, "sites": [["Fe", "4k", 0, 0, 0.2396], ["Fe", "8n", 0, 0.3305, 0.2448], ["Ni", "2b", 0.5, 0, 0], ["Ni", "4i", 0, 0.1668, 0], ["Ni", "4j", 0, 0.1708, 0.5], ["Pd", "2c", 0.5, 0, 0.5]], "relaxed_in": "r²SCAN", "starting_structure": "a calculated one from the Alexandria database"}, "values": {"log_moment_slope_with_log_volume": 0.51, "hydrostatic_bulk_modulus_GPa": 190}, "ground_state": {"method": "r²SCAN", "program": "dft", "energy_above_hull_meV_per_atom": 15, "magnetic_order": "ferromagnetic"}, "notes_on_the_results": {"notes": ["With 2% less and more volume (steps of 0.02 in ln V), and the shape and atoms relaxed, in the same magnetic order, the pressure changes by +4.03 and −3.58 GPa, which is a bulk modulus of 190 GPa. Each 1% of volume changes a by 0.37%, b by 0.38% and c by 0.25%.", "The integral of the spin density's size, which is 2.01 μB per atom, changes by −0.97% when squeezed and by +1.09% when stretched, so d ln m/d ln V is 0.51. The net moment changes by −0.168 and +0.215 μB per formula unit."]}, "run_times": {"this_property": ["r²SCAN relaxation in a fixed cell, 8 runs (12 atoms, 750 k-points, spin-polarised): from 15 s (1 step) to 71 s (3 steps) on 16 vCPUs, summing to 6.7 min."]}}